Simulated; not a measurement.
{"formula": "FeTiTe3", "space_group": "P2_1/m", "property": "Bader charges", "method": {"name": "r²SCAN+rVV10, with Bader's analysis of the density", "program": "our DFT code", "known_error": "In our tests on over 100 crystals, our DFT code's and VASP's mean charges of an element differed by 0.01 e in the median, and by about 0.3 e at most, in perchlorates, where our DFT code's match a calculation with all the electrons."}, "notes": ["Sites are numbered by element in the order of the structure's list, and are given only where an element's atoms differ by 0.05 e or more.", "A Bader charge is not an oxidation state: in a salt it's usually smaller, and in an alloy it also counts how the atoms share the space.", "Our own script averages the atoms' charges, and gives any maximum of the density on a bond between two like atoms of a non-metal or metalloid to those atoms.", "The values leave out spin–orbit coupling.", "The remaining notes are on the crystal's structure and ground state.", "r²SCAN's large moments can open a gap in a chalcogenide or pnictide of Fe, Co or Ni that is really a metal, as FeSe is, though a real gap may also be over twice as wide.", "r²SCAN+rVV10 can choose the wrong magnetic order, or give one to a crystal that really has none."], "caution": "The crystal's structure or ground state is in some doubt; see the notes after the results.", "values": {"mean_charges_e": {"Fe": 0.54, "Ti": 1.47, "Te": -0.67}, "charges_of_unlike_sites_e": {"Te1": -0.54, "Te2": -0.69, "Te3": -0.78}, "mean_basin_volumes_Å3": {"Fe": 13.8, "Ti": 11.2, "Te": 36.8}}, "structure": {"cell": {"a": 7.353, "b": 3.84, "c": 10.499, "beta": 113.94}, "sites": [["Fe", "2e", 0.0283, 0.25, 0.4177], ["Ti", "2e", 0.9706, 0.25, 0.8405], ["Te", "2e", 0.2238, 0.25, 0.6859], ["Te", "2e", 0.2971, 0.25, 0.3245], ["Te", "2e", 0.7552, 0.25, 0.9997]], "relaxed_in": "r²SCAN+rVV10", "starting_structure": "a calculated one from the Alexandria database"}, "ground_state": {"method": "r²SCAN+rVV10", "program": "our DFT code", "energy_above_hull_meV_per_atom": 31, "magnetic_order": "antiferromagnetic"}, "notes_on_the_results": {"notes": ["The remaining notes are on the crystal's structure and ground state.", "In its magnetic order, a distortion strains the crystal by up to 2.1% and shifts atoms by up to 0.09 Å, which is averaged out in the structure that is given.", "The ground state's band edges weren't searched for again with spin–orbit coupling, so its gap with that may be too wide."]}, "run_times": {"this_property": ["Our DFT code, r²SCAN+rVV10 single point with Bader charges (20 atoms, 196 k-points, spin-polarised): 3.8 min on 16 vCPUs (AMD EPYC)."]}}